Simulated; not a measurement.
{"formula": "Rb4Mg2PbSn", "space_group": "Amm2", "property": "refractive index and optical absorption", "method": {"name": "r²SCAN by independent particles, moved to HSE06's gap, without excitons, local fields, phonons or spin–orbit coupling", "program": "dft", "known_error": "In our tests on 54 crystals with direct gaps over 1.2 eV, it missed the refractive index measured below the gap by 3% on average, while Abbe numbers were about a quarter too high, and absorption near the edge was often only half the measured."}, "notes": ["If p, d or f levels of Pb form a band edge, spin–orbit coupling mixes them, which can brighten a weak or forbidden transition, though not one that parity forbids, and can shrink the spread between polarisations.", "The remaining notes are on the crystal's structure and ground state.", "Without spin–orbit coupling, the gap in r²SCAN of a compound of Pb, Bi or Po can be far wider than the real one, as it is in PbTe and Bi₂Te₃."], "caution": "Some of these results are doubtful; see the notes after them.", "structure": {"cell": {"a": 6.723, "b": 11.582, "c": 8.994}, "sites": [["Rb", "4d", 0, 0.1688, 0], ["Rb", "4e", 0.5, 0.1706, 0.2731], ["Mg", "4c", 0.2511, 0, 0.6397], ["Pb", "2a", 0, 0, 0.387], ["Sn", "2b", 0.5, 0, 0.8881]], "relaxed_in": "r²SCAN", "starting_structure": "a calculated one from the Open Quantum Materials Database"}, "values": {"refractive_index_at_long_wavelengths": 3.41, "electronic_permittivity": 11.6, "refractive_index_at_589_nm": 2.98, "refractive_index_at_589_nm_by_polarisation": {"along a": 3.64, "along b": 1.89, "along c": 3.22}, "birefringence_at_long_wavelengths": 0.644, "birefringence_at_589_nm": 1.756, "abbe_number": null, "onset_of_direct_absorption_at_1_per_μm_eV": 0.73, "onset_above_band_gap_eV": 0.49, "onset_of_direct_absorption_at_10_per_μm_eV": 1.41, "direct_absorption_at_589_nm_per_μm": 71, "efficiency_of_an_ideal_solar_cell_0.5_μm_thick_by_direct_absorption_percent": 2.3}, "ground_state": {"method": "r²SCAN", "program": "dft", "energy_above_hull_meV_per_atom": 0, "magnetic_order": "none"}, "notes_on_the_results": {"notes": ["Every transition is moved up by 0.04 eV, which makes the least direct gap 0.52 eV, as in HSE06. The band gap in HSE06 is 0.24 eV, and without phonons nothing is absorbed between the two.", "The transition across r²SCAN's least direct gap, at Γ, is forbidden or nearly so: its Kane energy 2|p|²/m is under 0.01 eV. The first transition at that point whose mean Kane energy is 1 eV or more lies 0.09 eV higher.", "Some polarisation reaches 1 per μm at 0.65 eV, and at 0.91 eV all of them do, a spread of 0.27 eV. By axis, it is first reached at 0.65 eV along a, 0.73 eV along b and 0.91 eV along c.", "Up to 8 eV, the mean ε₂, smoothed by 0.1 eV, has peaks of 23 at 1.9 eV and 6.8 at 3.9 eV.", "Light of 589 nm lies above the direct gap, so the index there is the real part of a complex one, which we haven't tested and which can change fast with the wavelength. The mean index doesn't rise from 656 nm to 486, where it is 3.88 and 1.55, so it has no Abbe number.", "Sunlight (AM1.5G) offers 69.0 mA/cm² above the band gap of 0.24 eV, of which a film 500 nm thick on a mirror, with no reflection at its front, absorbs 58.7 by direct transitions. With only the radiative loss of a perfect absorber with that gap, a film's efficiency would be 2.3%.", "Spin–orbit coupling, which is left out, narrows the least direct gap by 0.12 eV, and may move the onsets by as much. A solar cell's efficiency could be far from this one.", "The onsets share the error of HSE06's gap. In our tests on 27 semiconductors to which it gave under 1 eV, HSE06 missed the measured gap by 0.2 eV on average."]}, "run_times": {"this_property": ["HSE06 single point with band energies, 2 runs (8 atoms, 54 k-points): 33 s (bands at 6 k-points) and 52 s (bands at 4 k-points) on 16 vCPUs (Intel Xeon).", "r²SCAN single point with independent-particle optics (8 atoms, 90 k-points, 100 bands, k·p interpolation between the k-points): 2.0 min on 4 vCPUs (Intel Xeon).", "r²SCAN single point with independent-particle optics (8 atoms, 90 k-points, 1 k-point for the optics, 12 empty bands): 40 s on 4 vCPUs (Intel Xeon).", "Together these used 33 vCPU-minutes."]}}